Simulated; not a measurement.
{"formula": "Ag3VSeS3", "space_group": "R3m", "property": "band gap under pressure", "method": {"name": "r²SCAN+rVV10, from cells of slightly less and more volume with the shape and atoms relaxed, at 0 K", "program": "dft", "known_error": "In our tests of r²SCAN on nine mostly stiff crystals without moments, the gap's dE/d ln V was on average 1.0 eV from the measured one and its dE/dP 7 meV per GPa, though a soft crystal's error per GPa can be many times that."}, "notes": ["The remaining notes are on the crystal's structure and ground state.", "r²SCAN+rVV10 puts Cu's and Ag's filled d levels too high, so such a compound's gap is typically 0.6 to 1.1 eV too narrow, and can close."], "structure": {"cell": {"a": 8.577, "c": 9.94}, "sites": [["Ag", "9b", 0.1675, 0.8325, 0], ["V", "3a", 0, 0, 0.1646], ["Se", "3a", 0, 0, 0.4075], ["S", "9b", 0.1921, 0.8079, 0.7553]], "relaxed_in": "r²SCAN+rVV10", "starting_structure": "a calculated one from the Open Quantum Materials Database"}, "values": {"gap_slope_with_pressure_meV_per_GPa": 39.1, "gap_slope_with_log_volume_eV": -1.01, "least_direct_gap_slope_with_log_volume_eV": -1.41, "hydrostatic_bulk_modulus_GPa": 25.7}, "ground_state": {"method": "r²SCAN+rVV10", "program": "dft", "energy_above_hull_meV_per_atom": 81, "band_gap_eV": 0.85, "magnetic_order": "none"}, "notes_on_the_results": {"notes": ["With 2% less and more volume (steps of 0.02 in ln V), and the shape and atoms relaxed, the pressure changes by +0.54 and −0.49 GPa, which is a bulk modulus of 25.7 GPa. Each 1% of volume changes a by 0.22% and c by 0.56%.", "The r²SCAN+rVV10 gap changes by +21 meV when squeezed and by −19 meV when stretched, so dE/d ln V is −1.01 eV and dE/dP is 39.1 meV per GPa.", "The least direct gap changes by +29 meV when squeezed and by −27 meV when stretched, so its dE/d ln V is −1.41 eV and its dE/dP is 54.7 meV per GPa."]}, "run_times": {"this_property": ["r²SCAN+rVV10 relaxation in a fixed cell, 7 runs (8 atoms, 196 k-points): from 9 s (1 step) to 24 s (5 steps) on 16 vCPUs, summing to 98 s.", "r²SCAN+rVV10 single point with band energies, 3 runs (8 atoms, bands at 27 k-points): from 16 s to 17 s (both of those: 112 k-points) on 4 vCPUs (AMD EPYC), summing to 49 s.", "Together these used 29 vCPU-minutes."]}}